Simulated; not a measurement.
{"formula": "Ca3IrZn3", "space_group": "C2/m", "property": "electric field gradients and quadrupole couplings", "method": {"name": "r²SCAN", "program": "dft", "known_error": "These runs use's own PAW data, which differ from the ground state's."}, "notes": ["The gradients are for atoms at rest. Vzz is the tensor's principal value of largest size. A coupling is the size of eQVzz/h, for the isotope's tabulated quadrupole moment Q (Stone, IAEA, INDC(NDS)-0833, 2021). A site's number counts its element's sites in the structure's order.", "Spin–orbit coupling is left out, which can move the gradients at and beside Ir. In our tests it moved some heavy elements' by next to nothing, and Bi's in Bi₂Se₃ by over half."], "caution": "Some of these results are doubtful; see the notes after them.", "values": {"sites": {"Ca1": {"Vzz_1e21_V_per_m2": 3.01, "asymmetry": 0.78, "isotope": "43Ca", "quadrupole_coupling_size_MHz": 2.97, "highest_NQR_line_MHz": 0.595}, "Ca2": {"Vzz_1e21_V_per_m2": 0.68, "asymmetry": 0.89, "isotope": "43Ca", "quadrupole_coupling_size_MHz": 0.67, "highest_NQR_line_MHz": 0.132}, "Ca3": {"Vzz_1e21_V_per_m2": 2.48, "asymmetry": 0.11, "isotope": "43Ca", "quadrupole_coupling_size_MHz": 2.44, "highest_NQR_line_MHz": 0.523}, "Ir": {"Vzz_1e21_V_per_m2": -10.9, "asymmetry": 0.0, "Vzz_axis": "towards a neighbouring Zn", "isotope": "191Ir", "quadrupole_coupling_size_MHz": 215, "highest_NQR_line_MHz": 108}, "Zn1": {"Vzz_1e21_V_per_m2": 5.54, "asymmetry": 0.08, "isotope": "67Zn", "quadrupole_coupling_size_MHz": 16.3, "highest_NQR_line_MHz": 4.9}, "Zn2": {"Vzz_1e21_V_per_m2": -4.8, "asymmetry": 0.7, "isotope": "67Zn", "quadrupole_coupling_size_MHz": 14.2, "highest_NQR_line_MHz": 3.94}, "Zn3": {"Vzz_1e21_V_per_m2": -10.1, "asymmetry": 0.38, "isotope": "67Zn", "quadrupole_coupling_size_MHz": 29.7, "highest_NQR_line_MHz": 8.68}}}, "structure": {"cell": {"a": 10.743, "b": 4.18, "c": 15.233, "beta": 106.45}, "sites": [["Ca", "4i", 0.0225, 0, 0.3885], ["Ca", "4i", 0.1118, 0, 0.9223], ["Ca", "4i", 0.2544, 0, 0.246], ["Ir", "4i", 0.277, 0, 0.6214], ["Zn", "4i", 0.3229, 0, 0.4635], ["Zn", "4i", 0.4046, 0, 0.9227], ["Zn", "4i", 0.4512, 0, 0.7676]], "relaxed_in": "r²SCAN", "starting_structure": "a calculated one from the Alexandria database"}, "ground_state": {"method": "r²SCAN", "program": "dft", "energy_above_hull_meV_per_atom": 33, "magnetic_order": "none"}, "notes_on_the_results": {"notes": ["By Löwdin's projections in the DFT code, Ir's d orbitals hold 8.54 electrons, and dxy + dx²−y² − (dxz + dyz)/2 − dz² is +0.05, with z along the axis of Vzz. These counts move charge from anions to cations, so they compare only between sites with like neighbours, and to about 0.03 electron. A positive imbalance makes Vzz more positive, but uneven p orbitals, which aren't counted, often outweigh it.", "The gradient at Ir is less sure than the known error says.", "At Ca1, Ca2, Ca3, Zn1, Zn2 and Zn3, a coarser mesh of k-points may change the gradient by up to a quarter, or by 0.04 × 10²¹ V/m² where it is small.", "Where the asymmetry is near 1, Vzz's sign and axis say little."]}, "run_times": {"this_property": ["r²SCAN single point with electric field gradients (14 atoms, 720 k-points): 84 s on 16 vCPUs (Intel Xeon).", "r²SCAN single point with electric field gradients on a coarser k-mesh as a check (14 atoms, 288 k-points): 1.7 min on 4 vCPUs (Intel Xeon).", "r²SCAN single point (14 atoms, 288 k-points): 36 s on 16 vCPUs (Intel Xeon).", "Together these used 39 vCPU-minutes."]}}